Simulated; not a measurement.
{"formula": "Sc2NiGe2", "space_group": "C2/m", "property": "Bader charges", "method": {"name": "r²SCAN, with Bader's analysis of the density", "program": "our DFT code", "known_error": "In our tests on over 100 crystals, our DFT code's and VASP's mean charges of an element differed by 0.01 e in the median, and by about 0.3 e at most, in perchlorates, where our DFT code's match a calculation with all the electrons."}, "notes": ["Sites are numbered by element in the order of the structure's list, and are given only where an element's atoms differ by 0.05 e or more.", "A Bader charge is not an oxidation state: in a salt it's usually smaller, and in an alloy it also counts how the atoms share the space.", "Our own script averages the atoms' charges, and gives any maximum of the density on a bond between two like atoms of a non-metal or metalloid to those atoms.", "Electrons between the atoms, as in an electride, count as an atom's unless the density has a maximum there.", "The remaining notes are on the crystal's structure and ground state.", "r²SCAN can give a metal moments that are too large, or that the real one lacks, and can choose the wrong order."], "values": {"mean_charges_e": {"Sc": 1.52, "Ni": -0.7, "Ge": -1.17}, "charges_of_unlike_sites_e": {"Ge1": -0.8, "Ge2": -1.54}, "mean_basin_volumes_Å3": {"Sc": 11.7, "Ni": 16.0, "Ge": 22.8}}, "structure": {"cell": {"a": 9.852, "b": 4.044, "c": 9.604, "beta": 117.56}, "sites": [["Sc", "4i", 0.0058, 0, 0.3296], ["Sc", "4i", 0.1836, 0, 0.1048], ["Ni", "4i", 0.2771, 0, 0.6483], ["Ge", "4i", 0.3514, 0, 0.4328], ["Ge", "4i", 0.4786, 0, 0.1222]], "relaxed_in": "r²SCAN", "starting_structure": "a calculated one from the Open Quantum Materials Database"}, "ground_state": {"method": "r²SCAN", "program": "our DFT code", "energy_above_hull_meV_per_atom": 13, "magnetic_order": "ferromagnetic"}, "run_times": {"this_property": ["Our DFT code, r²SCAN single point with Bader charges (10 atoms, 784 k-points, spin-polarised): 93 s on 16 vCPUs (AMD EPYC)."]}}